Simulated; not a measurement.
{"formula": "Mo2CoRu", "space_group": "I4/mmm", "property": "magnetic ordering temperature, exchange couplings and magnons", "method": {"name": "r²SCAN linear response, with a classical Monte Carlo", "program": "The DFT code and UppASD 6.0.2"}, "notes": ["The spins are turned slightly, with all the electrons free to relax, and the energy is mapped on E = −Σ J e·e over pairs of unit vectors, so a positive J favours parallel spins.", "The Curie–Weiss temperature is much rougher than an ordering temperature, and can have the wrong sign where couplings compete.", "A coupling's neighbours are the number of such pairs that an atom of its first site has, on average.", "The remaining notes are on the crystal's structure and ground state.", "r²SCAN puts the magnetic metals Cr, Fe and Co too low in energy beside many of their compounds, so one that has been made can seem unstable, most of all where that element is among its competing phases.", "r²SCAN can give a metal moments that are too large, or that the real one lacks, and can choose the wrong order."], "caution": "Some of these results are doubtful; see the notes after them.", "structure": {"cell": {"a": 3.819, "c": 7.549}, "sites": [["Mo", "4d", 0, 0.5, 0.25], ["Co", "2a", 0, 0, 0], ["Ru", "2b", 0, 0, 0.5]], "relaxed_in": "r²SCAN", "starting_structure": "a calculated one from the Alexandria database"}, "values": {"neel_temperature_K": 189, "mean_field_temperature_K": 224, "curie_weiss_temperature_K": 160, "model_keeps_the_order": true, "magnon_bandwidth_meV": 191, "fastest_magnon_speed_km_per_s": null, "mean_spins_by_hirshfeld_partitioning_μB": {"Co": 1.09}, "chief_couplings": [{"pair": "Co–Co", "distance_Å": 3.82, "neighbours": 4, "spins": "parallel", "J_meV": 7.77}, {"pair": "Co–Co", "distance_Å": 4.64, "neighbours": 8, "spins": "opposed", "J_meV": -0.44}, {"pair": "Co–Co", "distance_Å": 5.4, "neighbours": 4, "spins": "parallel", "J_meV": -0.83}, {"pair": "Co–Co", "distance_Å": 7.12, "neighbours": 16, "spins": "opposed", "J_meV": -0.43}, {"pair": "Co–Co", "distance_Å": 7.55, "neighbours": 2, "spins": "parallel", "J_meV": 6.08}, {"pair": "Co–Co", "distance_Å": 7.64, "neighbours": 4, "spins": "parallel", "J_meV": -0.63}, {"pair": "Co–Co", "distance_Å": 8.46, "neighbours": 8, "spins": "parallel", "J_meV": 0.75}]}, "ground_state": {"method": "r²SCAN", "program": "dft", "energy_above_hull_meV_per_atom": 140, "magnetic_order": "antiferromagnetic", "kind_of_order_is_decided_in_this_method": false}, "notes_on_the_results": {"notes": ["In this calculation it is a metal. The spins of Co are given the atoms' own moments, by Hirshfeld's partitioning, since the DFT code's figure for the moment that turns with each is much smaller, or of the other sign. The magnons depend on that choice, and are rough.", "All of one atom's couplings add up to: Co +57.9 meV. In such a sum each counts as positive where it favours this order. The model fades them out between 12 and 24 Å, and each sum is of the faded ones, though the chief couplings are given whole. In the model, parallel spins lie 8.2 meV per spin above this order, with the structure held.", "In the model this order is stable against every small turn, so no spiral, canting or other order lies lower.", "Moments this small change their size as they turn, which the model leaves out, so the temperatures may be wrong by a factor of two or more.", "The magnons are from linear spin-wave theory without anisotropy. The long waves' speed in the slowest direction couldn't be settled. The higher magnons would be broadened by the electrons' spin flips. The model holds these small moments at a fixed size, so its magnons may be far off.", "The response is on a k-mesh of 1,183 points, with a smearing of 0.1 eV.", "A metal's distant couplings converge slowly. In our test on 142 metals of up to 16 atoms, by the force theorem, a k-mesh 1.5 times as fine, with the couplings faded out by 36 Å, changed the mean-field temperature by a median 1%. It changed those stiffnesses and magnon speeds that we would give as values by a median 3%, and one in ten by over 14%, and it reversed the order's stability against small turns in 9 of the metals.", "With all its spins parallel, the crystal lies 2.9 meV per spin above this order in r²SCAN, which is far less than in the model. The long magnons' speed rests on that energy, so the model's, 28 km/s, isn't given as a value.", "The remaining notes are on the crystal's structure and ground state.", "The magnetic order is undecided, since the lowest states are too close to rank with confidence."]}, "run_times": {"this_property": ["r²SCAN single point (8 atoms, 128 k-points, spin-polarised, light settings): 19 s on 4 vCPUs (Intel Xeon).", "r²SCAN single point with exchange couplings (8 atoms, 1,183 k-points, spin-polarised): 8.1 min on 8 vCPUs (Intel Xeon).", "UppASD, classical Heisenberg Monte Carlo temperature scan with the model's ground state and spin waves (2 spins and 1,038 couplings per cell, supercells of some thousands of spins): 7.8 min on 2 vCPUs (AMD EPYC).", "Together these used 82 vCPU-minutes."]}}